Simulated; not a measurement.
{"formula": "Y2Fe3Al9", "space_group": "C2/c", "property": "orbital make-up of the electronic states", "method": {"name": "r²SCAN, with Löwdin's projections of the states", "program": "our DFT code", "known_error": "In our tests on 61 crystals, our DFT code and VASP agreed within 0.05 eV on a centre and 1 point on a share nine times in ten, but another choice of orbitals often changes a share by 10 to 60% of itself, and typically moves a centre by 0.1 eV, or by 0.3 for an early metal's d and 0.7 for a metal's p."}, "notes": ["Our DFT code projects the states on free atoms' orbitals, made orthogonal by Löwdin's method, and our own script averages over energy, so counts and shares are approximate.", "A shell's centre is the mean energy of the middle 80% of its filled states, over all its element's atoms, and its marks are the means around their 10% and 90% points. Its count includes its share of the bonds, so a formally empty shell has one too.", "Energies are from the Fermi level, and states are counted down to −12 eV, or −17 for Y 4d and Al 3p. A shell may have gaps between its marks, so its centre is a mean and needn't be a level. Weight in a distant band can pull a mark far out, and the centre too.", "Densities of states are of both spins, and are converged to about 5%, except beside narrow peaks and in dips. Those at the Fermi level are averaged over about 0.1 eV, so beside a steep edge they take in its tail.", "The rest of the states lies in shells that aren't named, such as most elements' outer s, or in no orbital, as between the atoms. Most metals' empty p shells aren't projected on, so their neighbours' counts and shares take in part of that weight.", "The d shell of Y is wide enough to take in part of the neighbours' states, so its weight in the filled states and at the Fermi level can be too high.", "The remaining notes are on the crystal's structure and ground state.", "r²SCAN puts the magnetic metals Cr, Fe and Co too low in energy beside many of their compounds, so one that has been made can seem unstable, most of all where that element is among its competing phases.", "r²SCAN can give a metal moments that are too large, or that the real one lacks, and can choose the wrong order."], "values": {"filled_shells": {"Y 4d": {"electrons_per_atom": 2.4, "centre_eV": -2.27, "lower_mark_eV": -5.7, "upper_mark_eV": -0.5}, "Fe 3d": {"electrons_per_atom": 7.0, "centre_eV": -1.91, "lower_mark_eV": -3.5, "upper_mark_eV": -0.5}, "Al 3p": {"electrons_per_atom": 2.2, "centre_eV": -3.35, "lower_mark_eV": -7.4, "upper_mark_eV": -0.8}}, "states_at_the_fermi_level_per_eV_per_atom": 0.43, "mean_states_per_eV_per_atom_in_ranges_from_the_fermi_level": {"−1.5 to 0 eV": 0.73, "−0.3 to 0 eV": 0.46, "0 to 0.3 eV": 0.47, "0 to 1.5 eV": 0.35}, "shares_at_the_fermi_level_percent": {"Fe 3d": 48, "Al 3p": 28, "Y 4d": 15, "the rest": 9}, "states_at_the_fermi_level_per_eV_per_atom_of_its_element": {"Y 4d": 0.45, "Fe 3d": 0.95, "Al 3p": 0.19}}, "structure": {"cell": {"a": 13.082, "b": 7.363, "c": 10.406, "beta": 114.99}, "sites": [["Y", "8f", 0.1715, 0.0773, 0.2482], ["Fe", "4c", 0.25, 0.25, 0], ["Fe", "8f", 0.0863, 0.2402, 0.5046], ["Al", "4e", 0, 0.3558, 0.25], ["Al", "8f", 0.0599, 0.085, 0.9276], ["Al", "8f", 0.0963, 0.4152, 0.0449], ["Al", "8f", 0.105, 0.3183, 0.7486], ["Al", "8f", 0.2236, 0.4139, 0.4328]], "relaxed_in": "r²SCAN", "starting_structure": "a calculated one from the Alexandria database"}, "ground_state": {"method": "r²SCAN", "program": "our DFT code", "energy_above_hull_meV_per_atom": 62, "magnetic_order": "antiferromagnetic"}, "notes_on_the_results": {"notes": ["Within 1.5 eV of the Fermi level the density of states, per eV and atom and averaged over about 0.1 eV, is highest (1.01) at −0.65 eV. Within 1.5 eV of the Fermi level it is lowest (0.052) at +1.05 eV."]}, "run_times": {"this_property": ["Our DFT code, r²SCAN single point with density of states (56 atoms, 60 k-points, 378-point k-mesh for the density of states, spin-polarised): 17 min on 16 vCPUs (Intel Xeon)."]}}